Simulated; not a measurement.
{"formula": "Co4ZnGa5", "space_group": "P4/mmm", "property": "magnetic ground state among collinear orders", "method": {"name": "r²SCAN", "program": "dft", "known_error": "On metals of V to Ni other than oxides and halides in our tests, it told rightly whether a magnet has a net moment or is an antiferromagnet in 82 of 96, made strong magnets' net moments 14% too large on average, and gave moments to 13 of 22 that have no magnetic order. Its competing phases and elements may have used any of our builds. Put on one zero, their energies agreed within 0.13 meV per atom in nine of ten, but about one magnetic run in fifty ended in another state."}, "notes": ["The moments are spins alone, and a site's is that within a sphere whose radius is about 0.4 of its atom's shortest bond.", "A label such as Co1 counts that element's sites, in the structure's order.", "r²SCAN puts the magnetic metals Cr, Fe and Co too low in energy beside many of their compounds, so one that has been made can seem unstable, most of all where that element is among its competing phases.", "Plain r²SCAN's moments in the antiferromagnetic metals that we tested were about right where the measured ones are large, but 1 to 2 μB too high where those are about 2 μB or less. Plain r²SCAN also gives moments, small or large, to many metals that have no magnetic order."], "caution": "Some of these results are doubtful; see the notes after them.", "values": {"magnetic_order": "antiferromagnetic", "kind_of_order_is_decided_in_this_method": true, "net_moment_μB_per_formula_unit": 0.0, "site_moments_μB": {"Co1": [0.95, -0.95], "Co2": [0.78, -0.78]}, "list_of_orders": [{"order": "the ground state's order (spins opposed in all of the Co2–Co2 pairs at 2.77 Å, all of the Co1–Co2 pairs at 2.80 Å and all of the Co1–Co1 pairs at 5.96 Å)", "energy_meV_per_magnetic_atom": -16.6}, {"order": "spins opposed in all of the Co2–Co2 pairs at 2.77 Å, all of the Co1–Co2 pairs at 2.80 Å and none of the Co1–Co1 pairs at 5.96 Å", "energy_meV_per_magnetic_atom": -13.8}, {"order": "spins opposed in all of the Co2–Co2 pairs at 2.77 Å, none of the Co1–Co2 pairs at 2.80 Å and all of the Co1–Co1 pairs at 5.96 Å", "energy_meV_per_magnetic_atom": -7.0}, {"order": "spins opposed in none of the Co2–Co2 pairs at 2.77 Å, all of the Co1–Co2 pairs at 2.80 Å and none of the Co1–Co1 pairs at 5.96 Å", "energy_meV_per_magnetic_atom": 0}]}, "structure": {"cell": {"a": 2.933, "c": 14.385}, "sites": [["Co", "2g", 0, 0, 0.2079], ["Co", "2g", 0, 0, 0.4039], ["Zn", "1a", 0, 0, 0], ["Ga", "1d", 0.5, 0.5, 0.5], ["Ga", "2h", 0.5, 0.5, 0.1182], ["Ga", "2h", 0.5, 0.5, 0.3084]], "relaxed_in": "r²SCAN", "starting_structure": "a calculated one from the Alexandria database"}, "ground_state": {"method": "r²SCAN", "program": "dft", "energy_above_hull_meV_per_atom": 89}, "notes_on_the_results": {"notes": ["By their coarse meshes of k-points, the list's energies can be several meV off.", "The crystal's relaxation moved far from the starting structure.", "Spins are opposed in all of the Co2–Co2 pairs at 2.77 Å and in all of the Co1–Co2 pairs at 2.82 Å. The spins form alternating (001) layers, 2.8 to 6.0 Å apart.", "This is the lowest state found from 31 collinear starts. The list's distances and energies, per Co, are from rougher runs with fewer k-points, on the structure relaxed from parallel spins. With the two compared states relaxed and with the full k-points, this state lies 18.5 meV per Co below the state that parallel spins led to. Some spins of a parallel start turned over by themselves, so there is no relaxed parallel state to compare with. The list leaves out further states, from −5.3 up."]}}